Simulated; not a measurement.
{"formula": "Ca4Mn3RuSi4", "space_group": "P-4m2", "property": "Bader charges", "method": {"name": "r²SCAN, with Bader's analysis of the density", "program": "our DFT code", "known_error": "In our tests on over 100 crystals, our DFT code's and VASP's mean charges of an element differed by 0.01 e in the median, and by about 0.3 e at most, in perchlorates, where our DFT code's match a calculation with all the electrons."}, "notes": ["Sites are numbered by element in the order of the structure's list, and are given only where an element's atoms differ by 0.05 e or more.", "A Bader charge is not an oxidation state: in a salt it's usually smaller, and in an alloy it also counts how the atoms share the space.", "Our own script averages the atoms' charges, and gives any maximum of the density on a bond between two like atoms of a non-metal or metalloid to those atoms.", "Electrons between the atoms, as in an electride, count as an atom's unless the density has a maximum there.", "The remaining notes are on the crystal's structure and ground state.", "r²SCAN can give a metal moments that are too large, or that the real one lacks, and can choose the wrong order."], "caution": "The crystal's structure or ground state is in some doubt; see the notes after the results.", "values": {"mean_charges_e": {"Ca": 1.34, "Mn": 0.37, "Ru": -1.04, "Si": -1.36}, "charges_of_unlike_sites_e": {"Si1": -0.98, "Si2": -1.73}, "mean_basin_volumes_Å3": {"Ca": 14.9, "Mn": 14.2, "Ru": 21.1, "Si": 29.7}}, "structure": {"cell": {"a": 4.151, "c": 14.062}, "sites": [["Ca", "2g", 0, 0.5, 0.1693], ["Ca", "2g", 0, 0.5, 0.6619], ["Mn", "1a", 0, 0, 0], ["Mn", "1b", 0.5, 0.5, 0], ["Mn", "1c", 0.5, 0.5, 0.5], ["Ru", "1d", 0, 0, 0.5], ["Si", "2g", 0, 0.5, 0.4068], ["Si", "2g", 0, 0.5, 0.8941]], "relaxed_in": "r²SCAN", "starting_structure": "a calculated one, made by putting other elements into a structure from the Materials Project or the Crystallography Open Database and relaxing it with the learned potential PET-OMat"}, "ground_state": {"method": "r²SCAN", "program": "our DFT code", "energy_above_hull_meV_per_atom": 34, "magnetic_order": "ferrimagnetic", "kind_of_order_is_decided_in_this_method": false}, "notes_on_the_results": {"notes": ["The remaining notes are on the crystal's structure and ground state.", "The magnetic order is undecided, since the lowest states are too close to rank with confidence."]}, "run_times": {"this_property": ["Our DFT code, r²SCAN single point with Bader charges (12 atoms, 392 k-points, spin-polarised): 34 s on 16 vCPUs (AMD EPYC)."]}}